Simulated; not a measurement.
{"material": "amorphous SiO₂/largely crystalline HfO₂ with an oxide layer of 50% Be and 50% Ce", "family": "dipole layers between amorphous silica and largely crystalline hafnia", "design": {"dopant": "Be", "codopant": "Ce", "share": 50}, "added_cations_1e14_per_cm2": {"Be": 3.63, "Ce": 3.63}, "method": "Learned potentials made this structure. NEP89 quenched the two films, and PET-MAD relaxed them, and then, with every mass set to 25 u, melted the middle of the stack at 5000 K, held it at 3200 K for 4.5 ps, cooled it to 1400 K in 9 ps and then to 100 K, and relaxed it. r²SCAN at 500 eV (PAW, Γ point, dipole correction) then relaxed it for up to 12 steps, towards 0.12 eV/Å. Atoms tagged 0 stayed where the potentials put them, and those tagged 2 moved as one body. The undoped stacks' and crystalline oxides' values were calculated beforehand in the DFT code, with the same PAW files. A threshold shift is the vacuum step of a blank, which is the same stack with a layer of HfO₂, less this stack's.", "check_against_measurements": "This method missed its check: for six elements, differences between mean shifts were 0.32 V off, where 0.25 was allowed and predicting no change gives 0.44. That supports a large change's direction, and not its size. The other quantities are unchecked. No measured shift was compared for Be. No measured shift was compared for Ce.", "limits": "There is no silicon channel, gate metal or fixed charge, and the layer was put at the interface by hand. The potentials have no explicit long-range electrostatics. PET-MAD's energies favour large dipoles more than r²SCAN's do, so it probably exaggerates differences between layers. The slab's free faces can set its gap. The melt's height is fixed by an assumed volume for each oxide, which the added thickness mostly repeats.", "note": "This is one small glass. Its step scatters from glass to glass by 0.6 to 1.2 V, depending on the layer, so only the mean of many is a prediction. A state's shares are as the DFT code divides it among the atoms, and another division would give other shares.", "zero_of_the_shifts": "The blank only adds HfO₂ to HfO₂, which should shift nothing, yet its vacuum step lies 0.26 ± 0.05 V from that of the stack with no layer, for an unknown cause. So the zero of these shifts is unsure by about that much, and those from the blank were mostly more negative than the measured ones.", "threshold_shift_of_all_cells_V": {"mean": -0.338, "standard_error": 0.061, "cells": 125, "mean_from_the_stack_with_no_layer": -0.088}, "r2SCAN": {"vacuum_step_hafnia_less_silica_eV": -2.44, "slab_gap_eV": 0.996, "highest_filled_state_shares": {"Si": 0.03, "O": 0.94, "Hf": 0.0, "Be": 0.01, "Ce": 0.01}, "lowest_empty_state_shares": {"Si": 0.0, "O": 0.04, "Hf": 0.0, "Be": 0.0, "Ce": 0.96}, "threshold_shift_V": 1.067, "largest_force_left_eV_per_angstrom": 0.102, "dopants": {"Be": {"effective_coordination_number": 3.35, "oxygen_bond_angstrom": 1.595, "share_of_its_oxygens_on_Si": 0.69, "share_of_its_oxygens_on_Hf": 0.23}, "Ce": {"effective_coordination_number": 4.34, "oxygen_bond_angstrom": 2.209, "share_of_its_oxygens_on_Si": 0.53, "share_of_its_oxygens_on_Hf": 0.35}}, "Si_O_Si_bridges": 37, "oxygens_on_one_Si": 22, "O_O_bonds": 0}, "structure_from_the_learned_potentials": {"cell_angstrom": [10.5, 10.5, 29.0], "elements": "Si Si Si O Si O Si O O O O Si Si Si Si O O Si O Si Si O O Si O Si O O Si O O Si O Si O Si Si O Si Si Si O O O O O O O O Si O O O O Si O O O O O O O O O O O O O O O O O O Hf Hf O O O O O O O O O Hf O O O O O O O O Hf O O O Hf O Hf O O Hf O Hf Hf Hf O O O Hf O O Hf Hf O O Hf O O Hf Hf O O O Hf Hf O O Hf Hf O Hf O O O O Hf Hf O O Hf O O Be O Be O O O O O O Ce O Ce O Be Ce O O Ce Be O", "tags": "10111100011101110101110110100110100001000111000001010100100100000101011121111211211122212221211122121122112222222211222211212111121121211212122111111111111111111111", "positions_angstrom": [[4.496, 7.252, 10.805], [4.583, 10.281, 6.407], [9.176, 3.777, 11.739], [0.601, 0.671, 11.255], [3.314, 2.951, 16.349], [8.476, 3.917, 10.311], [7.96, 3.932, 8.792], [3.571, 0.845, 5.649], [2.392, 4.998, 7.911], [1.933, 6.87, 15.681], [6.031, 3.598, 11.596], [7.897, 8.092, 16.172], [2.43, 1.911, 6.166], [6.693, 3.96, 13.045], [4.88, 2.578, 10.94], [2.843, 0.552, 9.992], [4.439, 0.126, 8.009], [2.518, 8.391, 15.645], [9.932, 1.533, 7.665], [1.6, 8.163, 12.871], [9.515, 0.771, 11.515], [4.858, 8.742, 11.412], [4.771, 2.489, 9.187], [1.586, 10.151, 10.475], [5.176, 1.092, 11.423], [3.667, 1.329, 8.811], [3.228, 6.694, 9.951], [2.744, 3.464, 5.737], [8.448, 7.494, 6.963], [5.818, 6.844, 9.947], [4.064, 8.436, 16.08], [3.612, 7.319, 6.694], [4.528, 6.415, 12.212], [7.721, 10.218, 6.225], [0.664, 5.128, 6.045], [2.115, 6.365, 8.742], [6.062, 6.389, 8.432], [8.819, 0.791, 10.056], [2.249, 4.91, 6.286], [8.604, 1.15, 8.519], [9.87, 1.815, 6.061], [3.542, 3.295, 11.592], [0.828, 9.318, 9.307], [9.534, 8.19, 10.844], [9.361, 3.34, 5.724], [0.924, 1.578, 5.596], [7.606, 2.42, 8.334], [9.434, 7.773, 8.241], [8.337, 8.736, 5.923], [10.354, 7.988, 9.527], [4.711, 6.505, 7.572], [6.692, 2.731, 14.089], [7.852, 10.403, 7.838], [8.947, 10.181, 12.555], [9.651, 4.77, 6.467], [9.295, 4.494, 8.04], [0.72, 6.578, 9.494], [6.132, 10.405, 5.88], [3.072, 6.178, 5.637], [0.006, 7.906, 13.194], [4.128, 8.732, 6.107], [7.008, 7.414, 7.657], [8.808, 6.131, 6.133], [6.715, 4.896, 8.422], [2.352, 7.602, 7.703], [9.432, 1.429, 15.443], [8.712, 0.802, 5.482], [2.003, 9.011, 11.57], [2.51, 1.845, 7.793], [0.047, 4.555, 11.971], [2.299, 4.006, 17.114], [1.967, 6.555, 12.775], [8.561, 1.655, 23.445], [2.632, 6.94, 19.425], [8.444, 0.143, 19.404], [7.477, 4.887, 18.917], [2.379, 1.675, 16.053], [8.531, 3.406, 21.49], [8.687, 9.051, 15.16], [10.113, 3.622, 17.63], [0.876, 8.641, 23.518], [4.046, 6.688, 18.031], [6.608, 10.08, 18.88], [1.941, 1.657, 18.972], [4.685, 5.143, 21.975], [8.564, 8.647, 23.454], [8.528, 10.394, 21.498], [2.099, 5.065, 19.711], [5.805, 3.396, 21.678], [3.315, 1.648, 23.457], [8.534, 6.905, 21.489], [4.442, 1.615, 19.892], [0.561, 6.9, 21.689], [3.055, 3.391, 19.366], [4.224, 8.643, 19.813], [9.706, 5.292, 19.895], [3.316, 8.638, 23.445], [7.275, 6.896, 23.071], [1.671, 8.898, 19.352], [9.941, 5.151, 21.976], [4.212, 3.342, 15.076], [8.891, 7.582, 17.427], [7.269, 3.401, 23.071], [3.282, 6.877, 21.497], [8.383, 6.76, 19.347], [3.01, 10.498, 19.456], [9.941, 8.646, 21.988], [3.275, 10.4, 21.5], [3.276, 3.388, 21.491], [3.314, 5.134, 23.451], [9.942, 1.649, 21.983], [0.874, 1.649, 23.513], [0.872, 5.149, 23.509], [7.272, 10.398, 23.079], [5.138, 8.595, 17.837], [1.489, 9.314, 16.562], [0.553, 3.399, 21.692], [2.026, 10.394, 23.088], [6.126, 8.644, 23.502], [0.554, 10.396, 21.705], [8.938, 3.477, 19.257], [5.654, 5.317, 18.166], [6.12, 5.147, 23.5], [5.963, 5.181, 13.874], [8.562, 5.155, 23.442], [0.89, 5.39, 16.53], [5.735, 1.318, 18.121], [9.868, 5.637, 15.331], [6.099, 9.967, 13.356], [2.024, 6.891, 23.082], [0.21, 8.656, 17.949], [0.929, 6.744, 18.1], [4.684, 1.648, 21.981], [9.397, 8.621, 19.774], [6.122, 1.654, 23.504], [9.763, 1.684, 19.912], [4.189, 10.437, 17.861], [4.692, 8.642, 21.978], [0.158, 5.802, 13.524], [5.8, 10.398, 21.694], [6.174, 4.439, 16.401], [2.025, 3.395, 23.08], [5.807, 6.893, 21.68], [4.703, 4.704, 19.777], [5.851, 2.975, 15.468], [7.135, 6.809, 15.504], [5.298, 10.194, 11.95], [4.337, 2.915, 17.69], [7.804, 7.692, 12.729], [9.203, 2.218, 12.202], [8.199, 4.531, 12.815], [7.486, 2.013, 18.893], [6.653, 9.047, 16.568], [0.432, 1.65, 16.915], [9.697, 10.43, 17.849], [3.347, 4.698, 13.176], [2.42, 8.859, 14.082], [6.581, 5.41, 15.313], [6.054, 7.782, 13.455], [6.211, 1.597, 16.237], [6.501, 7.145, 18.639], [7.751, 0.517, 14.58], [9.162, 8.531, 12.297], [1.572, 4.574, 14.433]]}, "structure_after_r2SCAN": {"cell_angstrom": [10.5, 10.5, 29.0], "elements": "Si Si Si O Si O Si O O O O Si Si Si Si O O Si O Si Si O O Si O Si O O Si O O Si O Si O Si Si O Si Si Si O O O O O O O O Si O O O O Si O O O O O O O O O O O O O O O O O O Hf Hf O O O O O O O O O Hf O O O O O O O O Hf O O O Hf O Hf O O Hf O Hf Hf Hf O O O Hf O O Hf Hf O O Hf O O Hf Hf O O O Hf Hf O O Hf Hf O Hf O O O O Hf Hf O O Hf O O Be O Be O O O O O O Ce O Ce O Be Ce O O Ce Be O", "tags": "10111100011101110101110110100110100001000111000001010100100100000101011121111211211122212221211122121122112222222211222211212111121121211212122111111111111111111111", "positions_angstrom": [[4.481, 7.197, 10.788], [4.583, 10.281, 6.407], [9.179, 3.732, 11.721], [0.612, 0.59, 11.311], [3.203, 2.763, 16.206], [8.468, 3.905, 10.312], [7.96, 3.932, 8.792], [3.571, 0.845, 5.649], [2.392, 4.998, 7.911], [1.725, 6.745, 15.545], [6.053, 3.519, 11.531], [7.767, 7.933, 16.078], [2.43, 1.911, 6.166], [6.679, 3.859, 12.991], [4.911, 2.497, 10.904], [2.842, 0.561, 10.001], [4.439, 0.126, 8.009], [2.369, 8.246, 15.561], [9.932, 1.533, 7.665], [1.567, 8.104, 12.788], [9.519, 0.727, 11.512], [4.817, 8.685, 11.393], [4.771, 2.489, 9.187], [1.597, 10.131, 10.456], [5.222, 1.01, 11.366], [3.667, 1.329, 8.811], [3.226, 6.638, 9.945], [2.744, 3.464, 5.737], [8.448, 7.494, 6.963], [5.82, 6.814, 9.957], [3.916, 8.208, 15.996], [3.612, 7.319, 6.694], [4.511, 6.342, 12.185], [7.721, 10.218, 6.225], [0.664, 5.128, 6.045], [2.115, 6.365, 8.742], [6.062, 6.389, 8.432], [8.849, 0.786, 10.05], [2.249, 4.91, 6.286], [8.604, 1.15, 8.519], [9.87, 1.815, 6.061], [3.566, 3.175, 11.598], [0.844, 9.351, 9.254], [9.534, 8.28, 10.794], [9.361, 3.34, 5.724], [0.924, 1.578, 5.596], [7.606, 2.42, 8.334], [9.434, 7.773, 8.241], [8.337, 8.736, 5.923], [10.369, 8.024, 9.495], [4.711, 6.505, 7.572], [6.65, 2.612, 14.017], [7.852, 10.403, 7.838], [8.886, 10.148, 12.538], [9.651, 4.77, 6.467], [9.295, 4.494, 8.04], [0.735, 6.616, 9.514], [6.132, 10.405, 5.88], [3.072, 6.178, 5.637], [-0.03, 7.849, 13.111], [4.128, 8.732, 6.107], [7.008, 7.414, 7.657], [8.808, 6.131, 6.133], [6.715, 4.896, 8.422], [2.352, 7.602, 7.703], [9.386, 1.311, 15.331], [8.712, 0.802, 5.482], [2.017, 8.936, 11.498], [2.51, 1.845, 7.793], [0.036, 4.544, 11.934], [2.144, 3.769, 16.981], [1.952, 6.499, 12.734], [8.347, 1.448, 23.318], [2.459, 6.722, 19.301], [8.287, -0.058, 19.27], [7.294, 4.673, 18.84], [2.306, 1.47, 15.895], [8.316, 3.198, 21.364], [8.554, 8.892, 15.064], [9.98, 3.419, 17.509], [0.662, 8.434, 23.392], [3.883, 6.465, 17.926], [6.447, 9.883, 18.766], [1.781, 1.436, 18.82], [4.471, 4.936, 21.848], [8.35, 8.44, 23.328], [8.314, 10.187, 21.372], [1.914, 4.846, 19.559], [5.591, 3.189, 21.552], [3.101, 1.44, 23.33], [8.32, 6.698, 21.363], [4.266, 1.41, 19.759], [0.346, 6.692, 21.563], [2.881, 3.18, 19.234], [4.059, 8.441, 19.69], [9.532, 5.086, 19.767], [3.102, 8.431, 23.318], [7.06, 6.689, 22.945], [1.501, 8.69, 19.268], [9.727, 4.944, 21.85], [4.116, 3.21, 14.962], [8.743, 7.412, 17.329], [7.055, 3.193, 22.944], [3.068, 6.669, 21.37], [8.217, 6.55, 19.231], [2.853, 10.279, 19.319], [9.727, 8.439, 21.861], [3.061, 10.193, 21.374], [3.062, 3.18, 21.365], [3.1, 4.927, 23.324], [9.727, 1.441, 21.857], [0.66, 1.442, 23.387], [0.657, 4.942, 23.382], [7.058, 10.191, 22.952], [4.998, 8.381, 17.725], [1.372, 9.16, 16.519], [0.339, 3.191, 21.566], [1.812, 10.187, 22.962], [5.911, 8.437, 23.376], [0.34, 10.189, 21.578], [8.776, 3.272, 19.115], [5.493, 5.09, 18.066], [5.906, 4.94, 23.374], [5.892, 5.046, 13.801], [8.347, 4.948, 23.315], [0.759, 5.196, 16.442], [5.573, 1.114, 17.995], [9.753, 5.475, 15.251], [6.056, 9.866, 13.312], [1.81, 6.683, 22.955], [0.054, 8.469, 17.854], [0.772, 6.556, 17.982], [4.47, 1.441, 21.854], [9.231, 8.424, 19.664], [5.908, 1.446, 23.377], [9.584, 1.487, 19.789], [4.042, 10.224, 17.734], [4.478, 8.435, 21.852], [0.11, 5.768, 13.491], [5.586, 10.19, 21.568], [6.082, 4.25, 16.298], [1.811, 3.187, 22.953], [5.592, 6.686, 21.554], [4.514, 4.498, 19.666], [5.766, 2.82, 15.37], [7.039, 6.64, 15.41], [5.288, 10.109, 11.909], [4.209, 2.745, 17.566], [7.826, 7.577, 12.654], [9.241, 2.184, 12.19], [8.184, 4.446, 12.813], [7.341, 1.804, 18.716], [6.499, 8.863, 16.455], [0.338, 1.448, 16.775], [9.547, 10.241, 17.72], [3.282, 4.614, 13.096], [2.306, 8.816, 14.038], [6.487, 5.251, 15.238], [6.066, 7.655, 13.372], [6.074, 1.417, 16.115], [6.348, 6.923, 18.506], [7.642, 0.393, 14.492], [9.13, 8.497, 12.249], [1.52, 4.475, 14.359]]}, "run_times": ["melt and quench of 2 cells with the learned potential PET-MAD, 64 runs (164 atoms): 2,115 to 5,025 s each on 4 vCPUs (AMD EPYC, Intel Xeon).", "r²SCAN relaxation, 128 runs (164 atoms): 393 to 2,494 s each on 16 vCPUs (AMD EPYC, Intel Xeon).", "HSE06 single point, 4 runs (164 atoms): 397 to 763 s each on 16 vCPUs (AMD EPYC)."]}